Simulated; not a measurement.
{"formula": "C15H12CoN6O3", "space_group": "P-1", "property": "surface energy and band edges", "of": {"face": "(1 1 1)", "termination": "H (out of CH2), with CH (out of CH2) at 1.06 Å, H (out of CH2) at 1.19 Å, NH2 at 1.43 Å, C at 1.64 Å, C2ONH at 1.81 Å, C at 2.00 Å, CH (out of CH2) at 2.19 Å and O at 2.42 Å beneath it as cut"}, "method": {"name": "r²SCAN+rVV10 on a slab", "program": "dft"}, "notes": ["The cut isn't flat, but goes round some atoms.", "The cut breaks only hydrogen bonds, 1.4 H···N (1.73 Å) per nm², for the two new faces together.", "The remaining notes are on the crystal's structure and ground state.", "Without a U, the gap in r²SCAN+rVV10 of a compound with moments on an open d shell can be several times too narrow.", "r²SCAN+rVV10 can choose the wrong magnetic order, or give one to a crystal that really has none."], "caution": "Some of these results are doubtful; see the notes after them.", "structure": {"cell": {"a": 7.628, "b": 8.645, "c": 12.262, "alpha": 88.54, "beta": 82.25, "gamma": 87.67}, "sites": [["Co", "1a", 0, 0, 0], ["Co", "1g", 0, 0.5, 0.5], ["C", "2i", 0.032, 0.3635, 0.2635], ["C", "2i", 0.0842, 0.1523, 0.5755], ["C", "2i", 0.1271, 0.0175, 0.7423], ["C", "2i", 0.1628, 0.6967, 0.1024], ["C", "2i", 0.1549, 0.023, 0.6271], ["C", "2i", 0.2728, 0.9142, 0.5706], ["C", "2i", 0.3096, 0.2283, 0.9752], ["C", "2i", 0.3517, 0.9517, 0.2892], ["C", "2i", 0.3685, 0.8526, 0.4768], ["C", "2i", 0.3846, 0.4099, 0.3993], ["C", "2i", 0.3914, 0.7914, 0.5793], ["C", "2i", 0.4213, 0.8482, 0.3631], ["C", "2i", 0.4251, 0.6859, 0.7599], ["C", "2i", 0.4461, 0.2602, 0.6777], ["C", "2i", 0.4769, 0.6878, 0.646], ["O", "2i", 0.0668, 0.5445, 0.6529], ["O", "2i", 0.189, 0.8275, 0.0293], ["O", "2i", 0.1668, 0.1614, 0.0465], ["N", "2i", 0.0262, 0.2636, 0.5364], ["N", "2i", 0.1049, 0.0152, 0.8379], ["N", "2i", 0.266, 0.4877, 0.4386], ["N", "2i", 0.2962, 0.0375, 0.2267], ["N", "2i", 0.3334, 0.3492, 0.7088], ["N", "2i", 0.3758, 0.6875, 0.8536], ["H", "2i", 0.0762, 0.2567, 0.3022], ["H", "2i", 0.0678, 0.6193, 0.0754], ["H", "2i", 0.0509, 0.664, 0.7986], ["H", "2i", 0.155, 0.4749, 0.6826], ["H", "2i", 0.1484, 0.4233, 0.2242], ["H", "2i", 0.2129, 0.1195, 0.1133], ["H", "2i", 0.1129, 0.7384, 0.1842], ["H", "2i", 0.2891, 0.6332, 0.1053], ["H", "2i", 0.2598, 0.7884, 0.9615], ["H", "2i", 0.2546, 0.2859, 0.907], ["H", "2i", 0.3734, 0.312, 0.0204], ["H", "2i", 0.4075, 0.139, 0.9429]], "relaxed_in": "r²SCAN+rVV10", "starting_structure": "a measured one from the Crystallography Open Database", "slab": {"atoms": 148, "thickness_A": 11.0, "surface_cell": {"a": 11.29, "b": 13.54, "gamma": 72.7}}}, "values": {"surface_energy_J_per_m2": null, "ionisation_energy_eV": null, "electron_affinity_eV": null}, "ground_state": {"method": "r²SCAN+rVV10", "program": "dft", "energy_above_hull_meV_per_atom": 384, "magnetic_order": "ferromagnetic", "kind_of_order_is_decided_in_this_method": false}, "notes_on_the_results": {"notes": ["More than 3.5 Å below the face, neighbouring atoms move 0.5 Å against each other as the slab relaxes, so it may no longer be a piece of this crystal. So its figures are unreliable, and none is given as a value.", "The slab is bare and stoichiometric. A learned potential (PET-OMat) chose its cut, and r²SCAN+rVV10 relaxed it from the crystal's own positions, with its middle held.", "The remaining notes are on the crystal's structure and ground state.", "Its volume ends 6% smaller than in the measured structure from which it began. The calculation leaves out thermal and zero-point expansion.", "The magnetic order is undecided, since the lowest states are too close to rank with confidence. The spins lie 7.4 Å or more apart and hardly couple, so they would be paramagnetic at all but the lowest temperatures."], "on_the_method": {"known_error": "None applies, since it gives no value."}}, "run_times": {"this_property": ["The learned potential PET-OMat, first guess at the structure, which DFT may not use (74 atoms): 64 s on 4 vCPUs (AMD EPYC).", "The learned potential PET-OMat, screening and relaxations of candidate slabs, 10 runs: from 8 s (at most 96 atoms) to 25 min (at most 200 atoms, 10 faces) on 16 vCPUs, summing to 72 min.", "r²SCAN+rVV10 relaxation in a fixed cell, 5 runs (spin-polarised, cell with vacuum): from 4.2 min (148 atoms, 4 k-points, 14 steps) to 29 min (222 atoms, 6 k-points, 25 steps) on 16 vCPUs, summing to 52 min.", "r²SCAN+rVV10 single point, 15 runs (spin-polarised): from 46 s (74 atoms, 20 k-points) to 13 min (74 atoms, 320 k-points) on 16 vCPUs, summing to 65 min.", "r²SCAN+rVV10 single point, 2 runs (222 atoms, spin-polarised, cell with vacuum): 18 min (40 k-points) and 19 min (25 k-points) on 32 vCPUs (Intel Xeon).", "r²SCAN+rVV10 single point with band energies, 3 runs (spin-polarised): from 25 s (74 atoms, 12 k-points, bands at 1 k-point) to 12 min (222 atoms, 8 k-points, bands at 17 k-points, cell with vacuum) on 16 vCPUs, summing to 18 min.", "HSE06 single point with band energies (74 atoms, 12 k-points, bands at 2 k-points, spin-polarised): 1.8 min on 32 vCPUs (AMD EPYC).", "HSE06 single point (148 atoms, 4 k-points, spin-polarised, cell with vacuum): 22 min on 16 vCPUs (Intel Xeon).", "Together these used 82 vCPU-hours.", "These runs were for 5 cuts of its faces together."]}}